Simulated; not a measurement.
{"formula": "Ti3O5(OH)2", "space_group": "C2/m", "property": "the band gap in the modified Becke–Johnson potential, a semilocal stand-in for a hybrid", "method": {"name": "the mBJ potential, starting from the crystal as relaxed in r²SCAN+rVV10", "program": "VASP 6.6.1", "run_in": "mBJ", "in_general": "Tran and Blaha's potential (2009) is made for gaps. It is self-consistent on the ground state's structure and magnetic order, without spin–orbit coupling. In our tests against measured gaps, it erred by 0.2 eV without bias for 29 common s–p semiconductors, where r²SCAN was 0.55 too low. mBJ averaged 0.7 too low for wide-gap insulators, 0.4 for empty d shells and 1.3 for copper(I). Open d shells can be far off. VASP gives the potential and its levels, and our own scripts find the band edges.", "caveats": ["The authors of mBJ fitted its two parameters to the measured band gaps of 23 solids, and this crystal may have been among them."]}, "values": {"band_gap_in_mBJ_in_eV": 3.82, "excess_of_the_least_direct_gap_over_the_band_gap_in_mBJ_in_eV": 0.06}, "structure": {"cell": {"a": 15.793, "b": 3.724, "c": 9.412, "beta": 98.29}, "sites": [["Ti", "4i", 0.1229, 0, 0.349], ["Ti", "4i", 0.1736, 0, 0.0172], ["Ti", "4i", 0.2286, 0, 0.7162], ["O", "4i", 0.0131, 0, 0.3581], ["O", "4i", 0.0779, 0, 0.1165], ["O", "4i", 0.133, 0, 0.8322], ["O", "4i", 0.1695, 0, 0.545], ["O", "4i", 0.2393, 0, 0.244], ["O", "4i", 0.2936, 0, 0.9545], ["O", "4i", 0.3467, 0, 0.6699], ["H", "4i", 0.0163, 0, 0.104], ["H", "4i", 0.044, 0, 0.6983]], "relaxed_in": "r²SCAN+rVV10", "starting_structure": "a calculated one from the Materials Project"}, "notes_on_the_results": {"notes": ["Band gap in mBJ, by VASP, on the structure that r²SCAN+rVV10 gave: 3.82 eV, indirect, from a point near k = (0.27, 0.19, 0.27) to the zone-boundary point k = (1, 0, 0). The least direct gap is 3.88 eV, at a point near k = (0.2, 0, 0.21). Here k is in the reciprocal axes of the conventional cell.", "The potential's strength c, which follows from the cell's mean of |∇ρ|/ρ, is 1.46. Becke and Johnson's own potential has c = 1.", "Band gap in r²SCAN+rVV10 itself, by our DFT code in the ground state: 3.54 eV, indirect, from a point near k = (0.22, 0.13, 0.2) to the zone-boundary point k = (1, 0, 0)."]}, "run_times": {"this_calculation": ["VASP, mBJ ground state and band-edge search (24 atoms, 36 k-points): 17 min on 16 vCPUs (AMD EPYC)."]}}